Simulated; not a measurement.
{"formula": "AuAlS2", "space_group": "Ibam", "property": "one free layer's structure and bands, and the energy to peel it off the crystal", "method": {"name": "r²SCAN+rVV10, with HSE06 for the gap that is marked so", "program": "dft", "known_error": "In our tests its exfoliation energies lay within the wide scatter of measurements for three crystals and 35% under the one measurement for a fourth, the gaps of 11 monolayers were on average a fifth narrower than tunnelling spectra give on a substrate (which itself narrows them), and the ionisation energies of three dichalcogenides were within 0.15 eV of the usual values on a substrate, so that with the narrow gaps their affinities came out 0.4 to 0.6 eV too large, while wide-gap BN's ionisation energy was 1.5 eV too small. Those tests were all without HSE06."}, "notes": ["X lies along the layer's a, and Y along its b.", "The layer's other figures leave out spin–orbit coupling.", "The layer was relaxed with about 14 Å of vacuum between its images, keeping its symmetry, and wasn't tested for distortions or unstable vibrations. Its cell is converged to about 0.3% by its stress, with any steps made between relaxations in fixed cells.", "The space group and the ground state are the bulk crystal's, as are the sizes of the errors in the later notes, though their warnings about the method hold for the layer too.", "The remaining notes are on the crystal's structure and ground state.", "The gap in r²SCAN+rVV10 is typically 20 to 30% too narrow, by our tests.", "With spin–orbit coupling a gap in r²SCAN+rVV10 is usually too narrow, so it needn't be nearer the real one than the gap without."], "caution": "Some of these results are doubtful; see the notes after them.", "values": {"exfoliation_energy_meV_per_Å2": 21.9, "exfoliation_energy_meV_per_atom": 104, "layer_band_gap_eV": 2.37, "layer_gap_is_direct": null, "layer_least_direct_gap_eV": 2.44, "layer_least_direct_gap_at": "Γ", "layer_band_gap_hse06_eV": 2.87, "layer_band_gap_with_spin_orbit_eV": 2.18, "layer_ionisation_energy_eV": 5.33, "layer_electron_affinity_eV": 2.96, "layer_magnetic_order": "none", "layer_thickness_between_outermost_nuclei_Å": 2.55, "layer_strain_when_freed_percent": {"least": -2.0, "greatest": -0.5}, "layer_spacing_in_the_crystal_Å": 4.47, "shortest_contact_between_layers_Å": 3.45}, "structure": {"free_layer": {"layer_group_in_its_standard_setting": "pmaa", "cell": {"a": 5.959, "b": 6.236, "gamma": 90.0}, "columns": ["element", "x", "y", "height_Å"], "atoms": [["Au", 0.0, 0.0, 0.0], ["Au", 0.5, 0.0, 0.0], ["Al", 0.25, 0.5, 0.0], ["Al", 0.75, 0.5, 0.0], ["S", 0.0, 0.687, -1.274], ["S", 0.5, 0.313, -1.274], ["S", 0.0, 0.313, 1.274], ["S", 0.5, 0.687, 1.274]], "relaxed_in": "r²SCAN+rVV10"}, "bulk_crystal": {"cell": {"a": 6.362, "b": 8.949, "c": 5.991}, "sites": [["Au", "4c", 0, 0, 0], ["Al", "4b", 0.5, 0, 0.25], ["S", "8j", 0.1879, 0.362, 0]], "relaxed_in": "r²SCAN+rVV10", "starting_structure": "a calculated one from the Alexandria database"}}, "ground_state": {"method": "r²SCAN+rVV10", "program": "dft", "energy_above_hull_meV_per_atom": 47, "magnetic_order": "none"}, "notes_on_the_results": {"notes": ["The layer's gap comes out indirect, with its valence top at Γ and its conduction bottom at a point 0.4 of the way from Γ to Y, but by under 0.1 eV, too little for the method to settle.", "In HSE06, by the DFT code, at the same positions and without spin–orbit coupling, the layer's gap is 2.87 eV, direct or nearly so. The crystal's gap in HSE06 is 2.04 eV.", "In the DFT code's r²SCAN+rVV10, the layer's gap is 2.18 eV with spin–orbit coupling and 2.37 eV without.", "The shortest contact between the crystal's layers is Au–S, which may be partly a chemical bond, unlike those in the van der Waals crystals of our tests.", "The remaining notes are on the crystal's structure and ground state.", "The crystal lies 47 meV per atom above another structure of this formula, one from OQMD in space group R-3m."]}, "run_times": {"this_property": ["r²SCAN+rVV10 single point, 9 runs (8 atoms): from 9 s to 16 s (both of those: 96 k-points) on 4 vCPUs, summing to 1.9 min.", "r²SCAN+rVV10 relaxation in a fixed cell, 4 runs (8 atoms, 16 k-points, cell with vacuum): from 16 s (4 steps) to 22 s (5 steps) on 4 vCPUs (AMD EPYC), summing to 74 s.", "r²SCAN+rVV10 single point with band energies, 2 runs (8 atoms, 16 k-points, bands at 49 k-points, cell with vacuum): 10 to 12 s each on 16 vCPUs (AMD EPYC).", "r²SCAN+rVV10 single point with band energies, 2 runs (8 atoms, 16 k-points, cell with vacuum): 17 s (bands at 22 k-points) and 19 s (bands at 15 k-points) on 4 vCPUs (AMD EPYC).", "HSE06 single point with band energies (8 atoms, 18 k-points, bands at 2 k-points): 18 s on 32 vCPUs (AMD EPYC).", "HSE06 single point with band energies (8 atoms, 4×4×4 k-mesh, bands at 1 k-point): 11 s on 16 vCPUs (AMD EPYC).", "r²SCAN+rVV10+SOC single point with band energies, 2 runs (8 atoms, 12 k-points, cell with vacuum): 9 s (bands at 12 k-points) and 12 s (with a search for the band edges over many further k-points) on 16 vCPUs (AMD EPYC).", "Together these used 39 vCPU-minutes."]}}